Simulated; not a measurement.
{"formula": "Ta3C", "space_group": "R-3m", "property": "electric field gradients and quadrupole couplings", "method": {"name": "r²SCAN", "program": "dft", "known_error": "In our tests on 74 crystals, 83 quadrupole couplings of various elements lay typically 10% from the measured ones, and within 25% four times in five, though small ones can be far off."}, "notes": ["The gradients are for atoms at rest. Vzz is the tensor's principal value of largest size. A coupling is the size of eQVzz/h, for the isotope's tabulated quadrupole moment Q (Stone, IAEA, INDC(NDS)-0833, 2021). A site's number counts its element's sites in the structure's order.", "Spin–orbit coupling is left out, which can move the gradients at and beside Ta. In our tests it moved some heavy elements' by next to nothing, and Bi's in Bi₂Se₃ by over half."], "caution": "Some of these results are doubtful; see the notes after them.", "structure": {"cell": {"a": 3.071, "c": 22.128}, "sites": [["Ta", "3a", 0, 0, 0], ["Ta", "6c", 0, 0, 0.2241], ["C", "3b", 0, 0, 0.5]], "relaxed_in": "r²SCAN", "starting_structure": "a calculated one from the Alexandria database"}, "values": {"sites": {"Ta1": {"Vzz_1e21_V_per_m2": -4.32, "asymmetry": 0.0, "Vzz_axis": "along c", "isotope": "181Ta", "quadrupole_coupling_size_MHz": 331, "highest_NQR_line_MHz": 71.0}, "Ta2": {"Vzz_1e21_V_per_m2": -4.22, "asymmetry": 0.0, "Vzz_axis": "along c", "isotope": "181Ta", "quadrupole_coupling_size_MHz": 324, "highest_NQR_line_MHz": 69.4}, "C": {"Vzz_1e21_V_per_m2": -0.07, "asymmetry": 0.0}}}, "ground_state": {"method": "r²SCAN", "program": "dft", "energy_above_hull_meV_per_atom": 98, "magnetic_order": "none"}, "notes_on_the_results": {"notes": ["By Löwdin's projections, Ta1's d orbitals hold 4.00 electrons, and dxy + dx²−y² − (dxz + dyz)/2 − dz² is −0.09, with z along the axis of Vzz; Ta2's d orbitals hold 3.92 electrons, and dxy + dx²−y² − (dxz + dyz)/2 − dz² is −0.02, with z along the axis of Vzz. These counts move charge from anions to cations, so they compare only between sites with like neighbours, and to about 0.03 electron. A positive imbalance makes Vzz more positive, but uneven p orbitals, which aren't counted, often outweigh it.", "At C, a coarser mesh of k-points may change the gradient by up to a quarter, or by 0.04 × 10²¹ V/m² where it is small."]}, "run_times": {"this_property": ["r²SCAN single point with electric field gradients, 2 runs (4 atoms): 7 s (8,192 k-points) and 18 s (21,296 k-points) on 16 vCPUs (AMD EPYC).", "r²SCAN single point (4 atoms, 4,624 k-points): 21 s on 4 vCPUs (AMD EPYC).", "Together these used 8.1 vCPU-minutes."]}}